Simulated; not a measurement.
{"material": "Co₂Si on GaN(000-1)", "family": "contacts to nitride semiconductors", "design": {"semiconductor": "GaN", "face": "(000-1)", "contact": "Co2Si"}, "name": "Co₂Si on GaN(000-1)", "semiconductor": "GaN", "semiconductor_face": "(000-1)", "contact": "Co2Si", "contact_structure": "Co₂Si type", "contact_space_group": "Pnma", "spin": "parallel moments", "terminating_element": null, "segregated_element": null, "method": "Periodic cells of alternating semiconductor and contact, each with two interfaces and its own orientation of the contact, which takes the strain. The learned potential PET-MAD chose each cell's endings and arrangement. Our DFT code then relaxed all but the semiconductor's middle in r²SCAN (PAW, 480 eV). A barrier joins r²SCAN's Fermi level to the bulk's HSE06 band edges through the electrostatic potential in that middle, with spin–orbit coupling in the valence edge. It is the named face's, and the interface energy is the mean of that face's and the opposite one's. The interface energy is against the bulk semiconductor and the strained contact, whose strain energy is the learned potential's, at the chemical potentials given, which are in the middle of any range that is left free, and against the pure element for any added atoms. That with no reservoir has each cell at the potentials that favour it least, of those that the two crystals allow. A relaxation has settled once its forces are under 0.12 eV/Å and the next step promises under 0.03 eV, or once they are under 0.35 eV/Å and two steps have gained under 0.03 eV.", "check_against_measurements": {"summary": "This method failed its comparison with measurements on such contacts. Against published electron barriers of 13 contacts on GaN and AlN, it was 1.16 eV off (root mean square), though studies of n-type and p-type layers differ by more than that among themselves. Within one study, the difference between two contacts was 1.00 eV off, which is worse than the 0.42 eV of predicting none. AlGaN₂, BN, most compounds and interface energies are unchecked. That comparison came before the search was made to favour stoichiometric faces, and a rerun of most of its cases was still worse than predicting none. The calculated gaps of GaN and AlN are 3.15 and 5.61 eV, against a measured 3.43 (Liu et al., MRS Proceedings) and 6.02 (Physical Review B 82, 075208, 2010). So these values are this method's, and aren't known to be a real contact's.", "properties": {}}, "notes": ["with one cell, the barrier is that of the arrangement found, and another search could give a different one", "on this polar face the barrier is rough, as the potential's slope in the semiconductor's middle is followed in a straight line to the face", "every interface is clean and at 0 K; the search lets the outer 3 to 4 Å of each crystal mix, which for a reactive metal can take up most or all of the contact, as that may be only 11 Å thick", "the search is short and can miss the lowest arrangement, and the barriers have no image lowering or band bending", "the k-mesh is shifted to leave out the zone's centre, so states at a band's very edge aren't sampled; a negative barrier means that the Fermi level lies in the band, and its size is rough", "VASP supplied the band edges' small steps from the k-mesh to the true extrema, and the spin–orbit shift", "in choosing the cells, any more or less N than a stoichiometric face has was priced at whichever end of the semiconductor's range of chemical potentials favours it least", "the learned potential has no spin; in r²SCAN the moments were set parallel and no other order was tried, though the real crystal may be antiferromagnetic or nonmagnetic", "the search could add or remove outer atoms, so the element that meets the contact needn't be the one that usually ends this face"], "caution": "Some of these results are doubtful; see the notes after them.", "electron_barrier_eV": 1.07, "hole_barrier_eV": 2.08, "hse06_band_gap_eV": 3.15, "interface_energy_J_per_m2": 2.07, "interface_energy_with_no_reservoir_J_per_m2": 2.3, "values_are": "means over the cells", "cells_without_a_result": 0, "barrier_standard_error_eV": 0.27, "barrier_standard_error_is": "from the 0.27 eV by which such a contact's cells usually scatter", "chemical_potentials_against_the_elements_eV": {"Ga": -0.65, "N": -0.65, "Co": -0.25, "Si": -0.5}, "cells": [{"contact_face": "(001)", "contact_strains_percent": [4.5, -6.3], "area_angstrom2": 70.4, "formula": "Co56Ga72N72Si32", "electron_barrier_eV": 1.07, "hole_barrier_eV": 2.08, "interface_energy_J_per_m2": 2.07, "rough_electron_barrier_at_the_opposite_face_eV": 1.49, "k_mesh": [4, 2, 1], "largest_force_eV_per_angstrom": 0.372, "relaxation_settled": false, "thickest_mixed_layer_angstrom": 0.0, "contact_atoms": 88, "contact_atoms_over_3.6_angstrom_from_the_semiconductors": 61, "structure_from_the_learned_potential": {"lattice_angstrom": [[-3.188, 5.523, 0.0], [-7.971, -8.284, 0.0], [-5.145, -1.61, 37.093]], "species": ["Co", "Co", "Co", "Co", "Co", "Co", "Co", "Co", "Si", "Si", "Si", "Si", "Co", "Co", "Co", "Co", "Co", "Co", "Co", "Co", "Si", "Si", "Si", "Si", "Co", "Ga", "Ga", "Ga", "Ga", "Ga", "Ga", "Ga", "Ga", "N", "N", "N", "N", "N", "N", "N", "N", "Ga", "Ga", "Ga", "Ga", "Ga", "Ga", "Ga", "Ga", "N", "N", "N", "N", "N", "N", "N", "N", "Ga", "Ga", "Ga", "Ga", "Ga", "Ga", "Ga", "Ga", "N", "N", "N", "N", "N", "N", "N", "N", "Ga", "Ga", "Ga", "Ga", "Ga", "Ga", "Ga", "Ga", "N", "N", "N", "N", "N", "N", "N", "N", "Ga", "Ga", "Ga", "Ga", "Ga", "Ga", "Ga", "Ga", "N", "N", "N", "N", "N", "N", "N", "N", "Ga", "Ga", "Ga", "Ga", "Ga", "Ga", "Ga", "Ga", "N", "N", "N", "N", "N", "N", "N", "N", "Ga", "Ga", "Ga", "Ga", "Ga", "Ga", "Ga", "Ga", "N", "N", "N", "N", "N", "N", "N", "N", "Ga", "Ga", "Ga", "Ga", "Ga", "Ga", "Ga", "Ga", "N", "N", "N", "N", "N", "N", "N", "N", "Ga", "Ga", "Ga", "Ga", "Ga", "Ga", "Ga", "Ga", "N", "N", "N", "N", "N", "N", "N", "N", "Si", "Si", "Si", "Si", "Co", "Co", "Co", "Co", "Co", "Co", "Co", "Si", "Si", "Si", "Si", "Co", "Co", "Co", "Co", "Co", "Co", "Co", "Co", "Si", "Si", "Si", "Si", "Co", "Co", "Co", "Co", "Co", "Co", "Co", "Co", "Si", "Si", "Si", "Si", "Co", "Co", "Co", "Co", "Co", "Co", "Co", "Co", "Si", "Si", "Si", "Si", "Co", "Co", "Co", "Co", "Co", "Co", "Co", "Co", "Si", "Si", "Si", "Si"], "cartesian_positions_angstrom": [[-0.81, -0.01, -15.572], [-7.577, -4.883, -15.548], [-5.165, 1.997, -15.543], [-6.347, -1.457, -15.541], [-9.774, -3.811, -15.166], [-4.177, -2.503, -15.181], [-8.548, -0.352, -15.141], [-2.995, 0.993, -15.15], [-7.07, -7.125, -14.352], [-3.389, 3.166, -14.334], [-4.555, -0.329, -14.329], [-5.818, -3.73, -14.333], [-2.269, -1.41, -14.133], [-7.857, -2.745, -14.059], [-6.572, 0.653, -13.987], [-9.154, -6.136, -13.91], [-3.44, 5.17, -13.215], [-6.971, -5.204, -13.154], [-4.535, 1.746, -13.089], [-5.647, -1.808, -13.091], [-7.876, -0.771, -13.0], [-3.543, -2.869, -13.027], [-2.406, 0.507, -12.99], [-9.205, -4.122, -12.947], [-9.442, -2.018, -12.166], [-4.794, 2.729, -10.788], [-6.374, -5.485, -10.763], [-0.094, -0.058, -10.766], [-4.778, -2.706, -10.773], [-6.379, -0.022, -10.764], [-3.215, 0.052, -10.659], [-7.92, -2.802, -10.598], [-9.535, -5.528, -10.668], [-9.6, -1.847, -10.083], [-4.766, -4.575, -10.114], [-3.2, 3.635, -10.073], [-3.163, -1.806, -10.078], [-6.364, -1.842, -10.029], [-4.832, 0.902, -10.045], [-1.598, 0.942, -10.015], [-7.951, -4.622, -9.993], [-4.777, -4.6, -8.132], [-3.18, -1.838, -8.111], [-3.195, 3.668, -8.104], [-4.8, 0.918, -8.084], [-9.574, -1.849, -8.099], [-6.365, -1.838, -8.067], [-1.592, 0.923, -8.065], [-7.963, -4.615, -8.046], [-7.972, -2.762, -7.467], [-4.772, -2.768, -7.476], [-6.359, -5.532, -7.472], [-3.188, 5.51, -7.47], [-6.389, -0.0, -7.461], [-3.196, 0.0, -7.468], [-1.599, 2.762, -7.45], [-4.787, 2.759, -7.466], [-7.97, -2.76, -5.5], [-6.38, 0.002, -5.502], [-4.784, 2.762, -5.506], [-6.368, -5.526, -5.506], [-4.777, -2.764, -5.511], [-3.192, -0.003, -5.505], [-9.568, -5.523, -5.494], [0.002, -0.004, -5.504], [-9.566, -1.843, -4.876], [-4.783, -4.602, -4.873], [-3.189, -1.842, -4.875], [-7.967, -4.604, -4.879], [-6.374, -1.842, -4.879], [-4.784, 0.92, -4.875], [-3.191, 3.68, -4.872], [-1.595, 0.916, -4.877], [-9.565, -1.841, -2.917], [-4.783, -4.602, -2.917], [-3.188, -1.841, -2.917], [-7.971, -4.602, -2.917], [-6.377, -1.841, -2.917], [-4.783, 0.92, -2.917], [-3.188, 3.682, -2.917], [-1.594, 0.92, -2.917], [-7.971, -2.761, -2.277], [-6.377, 0.0, -2.277], [-4.783, 2.761, -2.277], [-6.377, -5.522, -2.277], [-4.783, -2.761, -2.277], [-3.188, 0.0, -2.277], [-9.565, -5.522, -2.277], [0.0, 0.0, -2.277], [-7.971, -2.761, -0.32], [-6.377, 0.0, -0.32], [-4.783, 2.761, -0.32], [-6.377, -5.522, -0.32], [-4.783, -2.761, -0.32], [-3.188, 0.0, -0.32], [-9.565, -5.522, -0.32], [0.0, 0.0, -0.32], [-9.565, -1.841, 0.32], [-4.783, -4.602, 0.32], [-3.188, -1.841, 0.32], [-7.971, -4.602, 0.32], [-6.377, -1.841, 0.32], [-4.783, 0.92, 0.32], [-3.188, 3.682, 0.32], [-1.594, 0.92, 0.32], [-9.565, -1.841, 2.277], [-4.783, -4.602, 2.277], [-3.188, -1.841, 2.277], [-7.971, -4.602, 2.277], [-6.377, -1.841, 2.277], [-4.783, 0.92, 2.277], [-3.188, 3.682, 2.277], [-1.594, 0.92, 2.277], [-7.971, -2.761, 2.917], [-6.377, 0.0, 2.917], [-4.783, 2.761, 2.917], [-6.377, -5.522, 2.917], [-4.783, -2.761, 2.917], [-3.188, 0.0, 2.917], [-9.565, -5.522, 2.917], [0.0, 0.0, 2.917], [-7.964, -2.755, 4.859], [-6.37, -0.002, 4.864], [-4.783, 2.76, 4.864], [-6.378, -5.517, 4.865], [-4.781, -2.762, 4.867], [-3.192, 0.0, 4.866], [-9.565, -5.515, 4.859], [-0.002, 0.006, 4.861], [-9.559, -1.841, 5.495], [-4.774, -4.607, 5.512], [-3.19, -1.845, 5.516], [-7.974, -4.591, 5.511], [-6.372, -1.838, 5.535], [-4.785, 0.921, 5.528], [-3.19, 3.686, 5.499], [-1.602, 0.927, 5.501], [-9.549, -1.842, 7.43], [-3.18, 3.698, 7.436], [-4.771, -4.622, 7.449], [-1.616, 0.935, 7.442], [-3.186, -1.855, 7.459], [-7.991, -4.572, 7.458], [-4.774, 0.924, 7.478], [-6.375, -1.842, 7.486], [-6.391, -5.518, 8.037], [-7.976, -8.256, 8.041], [-4.757, 2.778, 8.106], [-3.197, -0.024, 8.105], [-1.606, 2.77, 8.103], [-4.787, -2.798, 8.114], [-6.363, 0.005, 8.173], [-7.963, -2.736, 8.16], [-6.488, -5.563, 9.938], [-7.993, -8.164, 9.96], [-4.729, 2.86, 10.045], [-4.75, -2.875, 10.042], [-3.18, -0.091, 10.056], [-1.602, 2.76, 10.068], [-6.339, 0.012, 10.127], [-7.99, -2.737, 10.152], [-1.644, 0.905, 10.662], [-3.188, -1.956, 10.69], [-7.99, -4.589, 10.674], [-3.131, 3.848, 10.696], [-9.598, -1.811, 10.706], [-4.71, 1.016, 10.713], [-4.862, -4.772, 10.75], [-6.27, -1.827, 10.807], [-2.565, 4.393, 12.329], [-5.513, -5.26, 12.381], [-4.153, 1.277, 12.391], [-5.572, -1.85, 12.447], [-3.443, -2.698, 12.538], [-1.937, 0.534, 12.533], [-8.198, -4.56, 12.619], [-9.68, -1.734, 12.757], [-4.122, -0.519, 13.56], [-2.656, 2.666, 13.562], [-5.646, -3.651, 13.742], [-8.557, -6.486, 13.772], [-2.104, -1.477, 13.78], [-7.812, -2.67, 13.765], [-6.592, 0.827, 13.822], [-3.463, 5.122, 14.346], [-4.758, 1.862, 14.494], [-6.038, -1.393, 14.581], [-7.176, -5.029, 14.79], [-8.223, -0.508, 14.747], [-9.297, -4.125, 14.945], [-2.514, 0.669, 14.989], [-3.846, -2.647, 15.025], [-9.779, -1.926, 15.532], [-5.424, -3.966, 16.002], [-2.979, 2.913, 15.801], [-4.228, -0.459, 15.837], [-7.524, -2.798, 16.01], [-6.334, 0.572, 16.083], [-8.619, -6.462, 16.076], [-1.845, -1.588, 16.052], [-2.903, 4.898, 16.898], [-6.473, -5.66, 16.992], [-4.178, 1.464, 16.96], [-5.392, -1.957, 16.983], [-8.553, -4.474, 17.171], [-7.449, -0.951, 17.246], [-1.803, 0.344, 17.26], [-3.05, -3.02, 17.253], [-9.031, -2.335, 18.062], [-4.656, -4.35, 18.101], [-2.25, 2.548, 18.023], [-3.476, -0.875, 18.055], [-6.856, -3.35, 18.412], [-5.667, 0.158, 18.485], [-8.032, -6.799, 18.474], [-4.451, 3.607, 18.456], [-2.8, 4.847, 19.26], [-6.424, -5.486, 19.314], [-4.014, 1.422, 19.266], [-5.234, -2.016, 19.282], [-8.704, -4.498, 19.531], [-7.522, -0.999, 19.556], [-1.944, 0.388, 19.563], [-3.15, -3.051, 19.556], [-9.633, -1.925, 20.445], [-5.282, -3.944, 20.454], [-2.864, 2.909, 20.432], [-4.064, -0.508, 20.459], [-7.556, -2.967, 20.68], [-6.403, 0.539, 20.773], [-8.755, -6.414, 20.767], [-1.989, -1.549, 20.732]]}, "structure_relaxed_in_r2scan": {"lattice_angstrom": [[-3.188, 5.523, 0.0], [-7.971, -8.284, 0.0], [-5.145, -1.596, 37.189]], "species": ["Co", "Co", "Co", "Co", "Co", "Co", "Co", "Co", "Si", "Si", "Si", "Si", "Co", "Co", "Co", "Co", "Co", "Co", "Co", "Co", "Si", "Si", "Si", "Si", "Co", "Ga", "Ga", "Ga", "Ga", "Ga", "Ga", "Ga", "Ga", "N", "N", "N", "N", "N", "N", "N", "N", "Ga", "Ga", "Ga", "Ga", "Ga", "Ga", "Ga", "Ga", "N", "N", "N", "N", "N", "N", "N", "N", "Ga", "Ga", "Ga", "Ga", "Ga", "Ga", "Ga", "Ga", "N", "N", "N", "N", "N", "N", "N", "N", "Ga", "Ga", "Ga", "Ga", "Ga", "Ga", "Ga", "Ga", "N", "N", "N", "N", "N", "N", "N", "N", "Ga", "Ga", "Ga", "Ga", "Ga", "Ga", "Ga", "Ga", "N", "N", "N", "N", "N", "N", "N", "N", "Ga", "Ga", "Ga", "Ga", "Ga", "Ga", "Ga", "Ga", "N", "N", "N", "N", "N", "N", "N", "N", "Ga", "Ga", "Ga", "Ga", "Ga", "Ga", "Ga", "Ga", "N", "N", "N", "N", "N", "N", "N", "N", "Ga", "Ga", "Ga", "Ga", "Ga", "Ga", "Ga", "Ga", "N", "N", "N", "N", "N", "N", "N", "N", "Ga", "Ga", "Ga", "Ga", "Ga", "Ga", "Ga", "Ga", "N", "N", "N", "N", "N", "N", "N", "N", "Si", "Si", "Si", "Si", "Co", "Co", "Co", "Co", "Co", "Co", "Co", "Si", "Si", "Si", "Si", "Co", "Co", "Co", "Co", "Co", "Co", "Co", "Co", "Si", "Si", "Si", "Si", "Co", "Co", "Co", "Co", "Co", "Co", "Co", "Co", "Si", "Si", "Si", "Si", "Co", "Co", "Co", "Co", "Co", "Co", "Co", "Co", "Si", "Si", "Si", "Si", "Co", "Co", "Co", "Co", "Co", "Co", "Co", "Co", "Si", "Si", "Si", "Si"], "cartesian_positions_angstrom": [[-0.798, -0.018, -15.6], [-7.573, -4.894, -15.561], [-5.143, 1.972, -15.576], [-6.334, -1.462, -15.56], [-9.756, -3.797, -15.206], [-4.157, -2.539, -15.241], [-8.543, -0.375, -15.174], [-2.972, 0.992, -15.182], [-7.108, -7.11, -14.356], [-3.398, 3.208, -14.425], [-4.539, -0.334, -14.369], [-5.805, -3.728, -14.363], [-2.286, -1.424, -14.171], [-7.835, -2.766, -14.03], [-6.537, 0.628, -13.975], [-9.208, -6.134, -13.796], [-3.482, 5.161, -13.208], [-6.997, -5.168, -13.149], [-4.514, 1.827, -13.106], [-5.649, -1.797, -13.096], [-7.899, -0.754, -13.02], [-3.538, -2.891, -13.041], [-2.439, 0.433, -12.966], [-9.281, -4.079, -12.953], [-9.455, -1.993, -12.165], [-4.806, 2.738, -10.803], [-6.372, -5.497, -10.736], [-0.093, -0.041, -10.767], [-4.763, -2.703, -10.787], [-6.393, -0.029, -10.787], [-3.205, 0.058, -10.687], [-7.932, -2.797, -10.624], [-9.542, -5.523, -10.75], [-9.596, -1.845, -10.034], [-4.768, -4.572, -10.097], [-3.205, 3.641, -10.074], [-3.164, -1.799, -10.056], [-6.368, -1.848, -10.027], [-4.842, 0.896, -10.052], [-1.594, 0.962, -10.008], [-7.958, -4.617, -10.002], [-4.775, -4.596, -8.139], [-3.178, -1.831, -8.121], [-3.195, 3.668, -8.128], [-4.802, 0.917, -8.109], [-9.573, -1.848, -8.098], [-6.366, -1.84, -8.084], [-1.592, 0.934, -8.086], [-7.968, -4.612, -8.07], [-7.97, -2.761, -7.451], [-4.771, -2.763, -7.461], [-6.362, -5.527, -7.459], [-3.191, 5.511, -7.456], [-6.388, -0.001, -7.451], [-3.195, 0.008, -7.456], [-1.599, 2.77, -7.438], [-4.786, 2.758, -7.458], [-7.972, -2.761, -5.506], [-6.381, 0.001, -5.509], [-4.785, 2.76, -5.515], [-6.371, -5.525, -5.512], [-4.778, -2.764, -5.516], [-3.193, -0.0, -5.514], [-9.57, -5.521, -5.502], [-0.002, -0.006, -5.511], [-9.568, -1.843, -4.864], [-4.784, -4.602, -4.861], [-3.19, -1.841, -4.864], [-7.969, -4.604, -4.864], [-6.375, -1.842, -4.865], [-4.786, 0.92, -4.863], [-3.194, 3.68, -4.859], [-1.596, 0.918, -4.864], [-9.565, -1.841, -2.917], [-4.783, -4.602, -2.917], [-3.188, -1.841, -2.917], [-7.971, -4.602, -2.917], [-6.377, -1.841, -2.917], [-4.783, 0.92, -2.917], [-3.188, 3.682, -2.917], [-1.594, 0.92, -2.917], [-7.971, -2.761, -2.277], [-6.377, 0.0, -2.277], [-4.783, 2.761, -2.277], [-6.377, -5.522, -2.277], [-4.783, -2.761, -2.277], [-3.188, 0.0, -2.277], [-9.565, -5.522, -2.277], [0.0, 0.0, -2.277], [-7.971, -2.761, -0.32], [-6.377, 0.0, -0.32], [-4.783, 2.761, -0.32], [-6.377, -5.522, -0.32], [-4.783, -2.761, -0.32], [-3.188, 0.0, -0.32], [-9.565, -5.522, -0.32], [0.0, 0.0, -0.32], [-9.565, -1.841, 0.32], [-4.783, -4.602, 0.32], [-3.188, -1.841, 0.32], [-7.971, -4.602, 0.32], [-6.377, -1.841, 0.32], [-4.783, 0.92, 0.32], [-3.188, 3.682, 0.32], [-1.594, 0.92, 0.32], [-9.565, -1.841, 2.277], [-4.783, -4.602, 2.277], [-3.188, -1.841, 2.277], [-7.971, -4.602, 2.277], [-6.377, -1.841, 2.277], [-4.783, 0.92, 2.277], [-3.188, 3.682, 2.277], [-1.594, 0.92, 2.277], [-7.971, -2.761, 2.917], [-6.377, 0.0, 2.917], [-4.783, 2.761, 2.917], [-6.377, -5.522, 2.917], [-4.783, -2.761, 2.917], [-3.188, 0.0, 2.917], [-9.565, -5.522, 2.917], [0.0, 0.0, 2.917], [-7.966, -2.756, 4.866], [-6.371, -0.002, 4.869], [-4.784, 2.758, 4.87], [-6.382, -5.518, 4.873], [-4.782, -2.762, 4.873], [-3.194, -0.003, 4.874], [-9.567, -5.517, 4.866], [-0.006, 0.005, 4.867], [-9.561, -1.841, 5.482], [-4.775, -4.606, 5.5], [-3.19, -1.848, 5.51], [-7.977, -4.59, 5.502], [-6.371, -1.837, 5.523], [-4.787, 0.92, 5.518], [-3.192, 3.686, 5.485], [-1.605, 0.925, 5.491], [-9.55, -1.84, 7.429], [-3.179, 3.698, 7.434], [-4.774, -4.621, 7.448], [-1.618, 0.934, 7.447], [-3.186, -1.861, 7.468], [-7.992, -4.569, 7.464], [-4.775, 0.924, 7.48], [-6.375, -1.839, 7.488], [-6.388, -5.516, 8.011], [-7.975, -8.258, 8.018], [-4.752, 2.775, 8.089], [-3.201, -0.028, 8.084], [-1.608, 2.77, 8.081], [-4.79, -2.797, 8.104], [-6.367, 0.008, 8.157], [-7.964, -2.728, 8.132], [-6.481, -5.557, 9.928], [-7.991, -8.164, 9.956], [-4.718, 2.857, 10.047], [-4.758, -2.874, 10.05], [-3.189, -0.1, 10.05], [-1.6, 2.764, 10.068], [-6.355, 0.015, 10.125], [-7.996, -2.731, 10.152], [-1.651, 0.901, 10.604], [-3.183, -1.967, 10.647], [-7.985, -4.582, 10.597], [-3.124, 3.853, 10.688], [-9.601, -1.8, 10.654], [-4.721, 1.006, 10.685], [-4.872, -4.768, 10.746], [-6.271, -1.816, 10.793], [-2.575, 4.368, 12.358], [-5.552, -5.213, 12.41], [-4.232, 1.238, 12.399], [-5.572, -1.845, 12.454], [-3.454, -2.721, 12.557], [-1.934, 0.487, 12.512], [-8.128, -4.532, 12.599], [-9.712, -1.749, 12.727], [-4.125, -0.528, 13.584], [-2.746, 2.624, 13.532], [-5.686, -3.602, 13.763], [-8.654, -6.47, 13.771], [-2.1, -1.479, 13.812], [-7.817, -2.635, 13.768], [-6.635, 0.855, 13.852], [-3.455, 5.14, 14.375], [-4.787, 1.849, 14.543], [-6.034, -1.349, 14.629], [-7.16, -5.176, 14.717], [-8.213, -0.52, 14.722], [-9.271, -4.146, 14.899], [-2.5, 0.669, 14.995], [-3.822, -2.619, 15.04], [-9.732, -1.94, 15.605], [-5.357, -3.962, 15.996], [-2.964, 2.922, 15.78], [-4.22, -0.448, 15.869], [-7.44, -2.9, 15.996], [-6.35, 0.587, 16.108], [-8.634, -6.488, 16.096], [-1.838, -1.582, 16.085], [-2.894, 4.892, 16.896], [-6.483, -5.598, 16.976], [-4.175, 1.483, 16.957], [-5.373, -1.956, 17.002], [-8.567, -4.476, 17.2], [-7.439, -0.994, 17.245], [-1.787, 0.328, 17.311], [-3.049, -3.02, 17.293], [-9.031, -2.314, 18.075], [-4.659, -4.349, 18.145], [-2.259, 2.55, 18.066], [-3.478, -0.864, 18.12], [-6.839, -3.331, 18.448], [-5.672, 0.162, 18.492], [-8.044, -6.785, 18.488], [-4.456, 3.614, 18.48], [-2.812, 4.852, 19.295], [-6.424, -5.502, 19.324], [-4.021, 1.418, 19.296], [-5.221, -2.025, 19.326], [-8.713, -4.47, 19.57], [-7.525, -0.962, 19.608], [-1.939, 0.412, 19.63], [-3.127, -3.032, 19.621], [-9.617, -1.951, 20.483], [-5.268, -3.982, 20.48], [-2.879, 2.906, 20.473], [-4.068, -0.503, 20.51], [-7.535, -2.959, 20.721], [-6.388, 0.551, 20.845], [-8.76, -6.387, 20.838], [-1.984, -1.525, 20.824]]}}], "notes_on_the_results": {"notes": ["the relaxation of cell 1 stopped before it had settled, so those values aren't a fully relaxed interface's", "the search could add or remove atoms at the chemical potentials given, as if from a reservoir, and the interface energy includes what that gained; had the two crystals been their only source, with pure elements left over, the same cells would give 2.30 J/m², or less if those elements reacted in turn"]}, "run_times": ["structure search with the learned potential PET-MAD (232 atoms): 1,080 s on 16 vCPUs (AMD EPYC).", "r²SCAN relaxation in our DFT code (232 atoms): 6,405 s on 16 vCPUs (AMD EPYC).", "r²SCAN single point in our DFT code (232 atoms): 2,680 s on 60 vCPUs (Intel Xeon)."]}